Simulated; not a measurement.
{"formula": "Sr(BF4)2", "space_group": "C2/m", "property": "refractive index and optical absorption", "method": {"name": "r²SCAN by independent particles, moved to HSE06's gap, without excitons, local fields, phonons or spin–orbit coupling", "program": "dft", "known_error": "In our tests on 54 crystals with direct gaps over 1.2 eV, it missed the refractive index measured below the gap by 3% on average, while Abbe numbers were about a quarter too high, and absorption near the edge was often only half the measured."}, "notes": ["The onsets rest on HSE06's gap, which is too narrow in such halides, and leave out excitons, which lower a real edge and so take back part of that error. In our tests on five, that gap lay from 1.5 eV under the measured edge of absorption to 0.3 above it.", "The remaining notes are on the crystal's structure and ground state.", "The gap of a halide in r²SCAN is typically 25 to 35% too narrow, by our tests."], "values": {"refractive_index_at_long_wavelengths": 1.39, "electronic_permittivity": 1.93, "refractive_index_at_589_nm": 1.39, "refractive_index_at_589_nm_by_polarisation": {"along b": 1.39, "at 39° from a": 1.39, "at 15° from c": 1.4}, "birefringence_at_long_wavelengths": 0.013, "birefringence_at_589_nm": 0.013, "abbe_number": 150, "onset_of_direct_absorption_at_1_per_μm_eV": 11.25, "onset_above_band_gap_eV": 0.43, "onset_of_direct_absorption_at_10_per_μm_eV": 11.7, "direct_absorption_at_589_nm_per_μm": 0, "efficiency_of_an_ideal_solar_cell_0.5_μm_thick_by_direct_absorption_percent": 0.0}, "structure": {"cell": {"a": 9.487, "b": 4.939, "c": 6.065, "beta": 113.68}, "sites": [["Sr", "2a", 0, 0, 0], ["B", "4i", 0.2058, 0, 0.6929], ["F", "4i", 0.1613, 0, 0.4442], ["F", "4i", 0.3679, 0, 0.8102], ["F", "8j", 0.148, 0.2278, 0.7658]], "relaxed_in": "r²SCAN", "starting_structure": "a calculated one from the Alexandria database"}, "ground_state": {"method": "r²SCAN", "program": "dft", "energy_above_hull_meV_per_atom": 28, "magnetic_order": "none"}, "notes_on_the_results": {"notes": ["Every transition is moved up by 1.43 eV, which makes the least direct gap 10.88 eV, as in HSE06. The band gap in HSE06 is 10.81 eV, and without phonons nothing is absorbed between the two.", "The transition across r²SCAN's least direct gap, at Γ, is weak: its Kane energy 2|p|²/m is 0.16 eV, as a mean over polarisations. That is summed over the 2 transitions within about 0.03 eV of the lowest. The first transition at that point whose mean Kane energy is 1 eV or more lies 0.59 eV higher.", "Direct absorption that is under 1 per μm, but can still matter in a thick piece, begins at the least direct gap of 10.88 eV.", "Some polarisation reaches 1 per μm at 11.06 eV, and at 11.47 eV all of them do, a spread of 0.42 eV. The first polarisation lies along b and the last at 31° from c, 90° apart.", "Up to 18 eV, the mean ε₂, smoothed by 0.1 eV, has peaks of 1.8 at 13.0 eV and 1.4 at 14.2 eV.", "The remaining notes are on the crystal's structure and ground state.", "The crystal lies 28 meV per atom above another structure of this formula, in space group Pbca."]}, "run_times": {"this_property": ["HSE06 single point with band energies (11 atoms, 45 k-points, bands at 6 k-points): 10 s on 16 vCPUs (AMD EPYC).", "r²SCAN single point with independent-particle optics (11 atoms, 144 k-points, 72-point k-mesh for the optics, 80 bands, k·p interpolation between the k-points): 34 s on 4 vCPUs (AMD EPYC).", "r²SCAN single point with independent-particle optics (11 atoms, 144 k-points, 1 k-point for the optics, 32 empty bands): 11 s on 4 vCPUs (AMD EPYC).", "Together these used 5.7 vCPU-minutes."]}}